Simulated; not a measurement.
{"formula": "YPt2CuGa", "space_group": "I-4m2", "property": "electric field gradients and quadrupole couplings", "method": {"name": "r²SCAN", "program": "dft", "known_error": "These runs use's own PAW data, which differ from the ground state's."}, "notes": ["The gradients are for atoms at rest. Vzz is the tensor's principal value of largest size. A coupling is the size of eQVzz/h, for the isotope's tabulated quadrupole moment Q (Stone, IAEA, INDC(NDS)-0833, 2021).", "Spin–orbit coupling is left out, which can move the gradients at and beside Pt. In our tests it moved some heavy elements' by next to nothing, and Bi's in Bi₂Se₃ by over half.", "We haven't compared a gradient at Pt with measurement, so the known error doesn't cover it."], "caution": "Some of these results are doubtful; see the notes after them.", "values": {"sites": {"Y": {"Vzz_1e21_V_per_m2": 9.62, "asymmetry": 0.0}, "Pt": {"Vzz_1e21_V_per_m2": -28.7, "asymmetry": 0.1, "Vzz_axis": "along c (towards a neighbouring Pt)"}, "Cu": {"Vzz_1e21_V_per_m2": -1.04, "asymmetry": 0.0, "isotope": "63Cu", "quadrupole_coupling_size_MHz": 5.51, "highest_NQR_line_MHz": 2.76}, "Ga": {"Vzz_1e21_V_per_m2": -1.39, "asymmetry": 0.0, "isotope": "69Ga", "quadrupole_coupling_size_MHz": 5.75, "highest_NQR_line_MHz": 2.88}}}, "structure": {"cell": {"a": 3.787, "c": 12.384}, "sites": [["Y", "2a", 0, 0, 0], ["Pt", "4e", 0, 0, 0.3907], ["Cu", "2c", 0, 0.5, 0.25], ["Ga", "2d", 0, 0.5, 0.75]], "relaxed_in": "r²SCAN", "starting_structure": "a calculated one from the Alexandria database"}, "ground_state": {"method": "r²SCAN", "program": "dft", "energy_above_hull_meV_per_atom": 78, "magnetic_order": "none"}, "notes_on_the_results": {"notes": ["By Löwdin's projections in the DFT code, Pt's d orbitals hold 9.10 electrons, and dxy + dx²−y² − (dxz + dyz)/2 − dz² is +0.07, with z along the axis of Vzz. These counts move charge from anions to cations, so they compare only between sites with like neighbours, and to about 0.03 electron. A positive imbalance makes Vzz more positive, but uneven p orbitals, which aren't counted, often outweigh it.", "The gradient at Pt is what is left of large parts that cancel.", "At Y, Cu and Ga, a coarser mesh of k-points may change the gradient by up to a quarter, or by 0.04 × 10²¹ V/m² where it is small."]}, "run_times": {"this_property": ["r²SCAN single point with electric field gradients (5 atoms, 4,608 k-points): 49 s on 4 vCPUs (Intel Xeon).", "r²SCAN single point with electric field gradients on a coarser k-mesh as a check (5 atoms, 2,304 k-points): 34 s on 4 vCPUs (Intel Xeon).", "r²SCAN single point (5 atoms, 972 k-points): 22 s on 4 vCPUs (Intel Xeon).", "Together these used 7.0 vCPU-minutes."]}}